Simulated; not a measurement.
{"formula": "SrSnN", "space_group": "P4/nmm", "property": "relaxed structure and formation energy", "method": {"name": "r²SCAN", "program": "dft", "known_error": "On compounds other than oxides and halides in our tests, it missed measured formation enthalpies by 0.06 eV per atom and volumes by 1.6% on average. Its competing phases and elements may have used any of our builds. Put on one zero, their energies agreed within 0.13 meV per atom in nine of ten, but about one magnetic run in fifty ended in another state."}, "notes": ["A learned potential took the relaxation's first steps, and DFT finished it. No distortion of lower symmetry was looked for, except any that an order of spins or orbitals brings, so the crystal may be unstable against one.", "The values with spin–orbit coupling rest on a further run, with no atom moved. All the others leave it out.", "The hull is built from a list of measured and predicted phases of these elements, in the same method. Most of those were relaxed by a learned potential and then loosely by DFT, which in a few left the potential's cell as it was.", "The states at the Fermi level are averaged over about 0.1 eV.", "The formation energy is relative to fcc Sr (ferromagnetic in r²SCAN, unlike the real metal; the moments lower that metal by about 8 meV per Sr atom), grey Sn and N₂ molecules.", "Our list of phases has no other structure of this formula, so none was compared."], "structure": {"origin_choice": 2, "cell": {"a": 4.007, "c": 7.908}, "sites": [["Sr", "2c", 0.25, 0.25, 0.1494], ["Sn", "2c", 0.25, 0.25, 0.574], ["N", "2c", 0.25, 0.25, 0.8334]], "relaxed_in": "r²SCAN", "before_relaxation": {"source": "a calculated one from the Alexandria database", "space_group": "P4/nmm", "origin_choice": 2, "cell": {"a": 4.045, "c": 7.967}, "sites": [["Sr", "2c", 0.25, 0.25, 0.1495], ["Sn", "2c", 0.25, 0.25, 0.5753], ["N", "2c", 0.25, 0.25, 0.8352]]}}, "values": {"formation_energy_eV_per_atom": -0.576, "energy_above_hull_meV_per_atom": 53, "cohesive_energy_eV_per_atom": 3.86, "band_gap_eV": 0.0, "states_at_fermi_level_per_eV_per_atom": 0.18, "unenhanced_sommerfeld_coefficient_mJ_per_K2_per_mol_of_atoms": 0.43, "density_g_per_cm3": 5.76, "volume_Å3_per_atom": 21.16, "magnetic_order": "none", "formation_energy_with_spin_orbit_eV_per_atom": -0.574, "band_gap_with_spin_orbit_eV": 0.0, "states_at_fermi_level_with_spin_orbit_per_eV_per_atom": 0.18, "dimensions_of_bonding": 3, "is_polar": false, "nearest_neighbours_Å": {"Sn–N": 2.05, "Sr–N": 2.5}, "neighbours": {"Sr": "5 N (1 at 2.50 and 4 at 2.84 Å) and 5 Sn (1 at 3.36 and 4 at 3.58 Å) [SrN₅ square pyramid]", "Sn": "1 N at 2.05 Å, 4 Sn at 3.07 Å and 5 Sr (1 at 3.36 and 4 at 3.58 Å)", "N": "1 Sn at 2.05 Å and 5 Sr (1 at 2.50 and 4 at 2.84 Å) [NSnSr₅ octahedron, uneven bonds]"}, "shortest_distances_of_other_pairs_Å": {"Sr–Sr": 3.69}, "lowest_mixture_of_other_formulas": [{"formula": "SrN2", "space_group": "I4/mmm", "share_of_atoms": 0.5, "formation_energy_eV_per_atom": -0.654, "structure_is_from": "the Materials Project"}, {"formula": "SrSn2", "space_group": "P6_3mc", "share_of_atoms": 0.5, "formation_energy_eV_per_atom": -0.604, "structure_is_by_analogy": true}], "energy_above_that_mixture_meV_per_atom": 53}, "notes_on_the_results": {"notes": ["Through its 5 N, Sr shares edges with 8 Sr, and corners with 4 Sr (Sr–N–Sr 175°). That count leaves out Sn.", "No moments survive from a start with parallel spins."]}, "run_times": {"relaxation_and_ground_state": ["The learned potential PET-MAD, first guess at the structure, which DFT may not use (6 atoms): 11 s on 4 vCPUs (AMD EPYC).", "r²SCAN single point, 4 runs (6 atoms): from 7 s (294 k-points, light settings) to 12 s (720 k-points) on 4 vCPUs (AMD EPYC), summing to 38 s.", "r²SCAN relaxation (6 atoms, 294 k-points, 5 steps): 15 s on 4 vCPUs (AMD EPYC).", "r²SCAN single point with band energies (6 atoms, 384 k-points, bands at 160 k-points): 14 s on 4 vCPUs (AMD EPYC).", "r²SCAN single point with density of states (6 atoms, 144 k-points, 1,152-point k-mesh for the density of states): 18 s on 4 vCPUs (AMD EPYC).", "r²SCAN+SOC single point with density of states (6 atoms, 144 k-points, 1,152-point k-mesh for the density of states): 14 s on 16 vCPUs (AMD EPYC).", "Together these used 10 vCPU-minutes."]}}